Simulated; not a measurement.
{"formula": "Pa2S5", "space_group": "C2/c", "property": "Bader charges", "method": {"name": "r²SCAN, with Bader's analysis of the density", "program": "our DFT code", "known_error": "In our tests on over 100 crystals, our DFT code's and VASP's mean charges of an element differed by 0.01 e in the median, and by about 0.3 e at most, in perchlorates, where our DFT code's match a calculation with all the electrons."}, "notes": ["Sites are numbered by element in the order of the structure's list, and are given only where an element's atoms differ by 0.05 e or more.", "A Bader charge is not an oxidation state: in a salt it's usually smaller, and in an alloy it also counts how the atoms share the space.", "Our own script averages the atoms' charges, and gives any maximum of the density on a bond between two like atoms of a non-metal or metalloid to those atoms.", "The values leave out spin–orbit coupling.", "The remaining notes are on the crystal's structure and ground state.", "Few compounds of Pa have been made, so a missing competing phase is likelier than usual.", "With spin–orbit coupling a gap in r²SCAN is usually too narrow, so it needn't be nearer the real one than the gap without."], "structure": {"cell": {"a": 14.452, "b": 6.212, "c": 6.915, "beta": 96.65}, "sites": [["Pa", "8f", 0.1135, 0.2225, 0.0907], ["S", "4e", 0, 0.9226, 0.25], ["S", "8f", 0.0873, 0.384, 0.4281], ["S", "8f", 0.2194, 0.0823, 0.8219]], "relaxed_in": "r²SCAN", "starting_structure": "a calculated one from the Alexandria database"}, "values": {"mean_charges_e": {"Pa": 2.35, "S": -0.94}, "charges_of_unlike_sites_e": {"S1": -1.02, "S2": -0.92, "S3": -0.93}, "mean_basin_volumes_Å3": {"Pa": 18.1, "S": 23.6}}, "ground_state": {"method": "r²SCAN", "program": "our DFT code", "energy_above_hull_meV_per_atom": 0, "magnetic_order": "none"}, "notes_on_the_results": {"notes": ["The remaining notes are on the crystal's structure and ground state.", "At its size, the gap in r²SCAN is typically 20 to 40% too narrow, by our tests, and can be under half the real one."]}, "run_times": {"this_property": ["Our DFT code, r²SCAN single point with Bader charges (14 atoms, 144 k-points): 27 s on 16 vCPUs (Intel Xeon)."]}}